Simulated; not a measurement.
{"formula": "SrCaMnS3", "space_group": "Pnma", "property": "magnetic ground state among collinear orders", "method": {"name": "r²SCAN", "program": "dft", "known_error": "On insulators without a U in our tests, it told rightly whether a magnet has a net moment or is an antiferromagnet in 124 of 135, missed measured ordered moments by 0.4 μB on average, and gave an order to 9 of 22 that really have none. Its competing phases and elements may have used any of our builds. Put on one zero, their energies agreed within 0.13 meV per atom in nine of ten, but about one magnetic run in fifty ended in another state."}, "notes": ["The moments are spins alone, and a site's is that within a sphere whose radius is about 0.4 of its atom's shortest bond.", "A label such as S2 counts that element's sites, in the structure's order."], "caution": "Some of these results are doubtful; see the notes after them.", "structure": {"cell": {"a": 8.343, "b": 3.991, "c": 16.493}, "sites": [["Sr", "4c", 0.2309, 0.25, 0.0409], ["Ca", "4c", 0.0807, 0.25, 0.7801], ["Mn", "4c", 0.1196, 0.25, 0.3663], ["S", "4c", 0.0205, 0.25, 0.6002], ["S", "4c", 0.1799, 0.25, 0.2264], ["S", "4c", 0.3796, 0.25, 0.4211]], "relaxed_in": "r²SCAN", "starting_structure": "a calculated one from the Open Quantum Materials Database"}, "values": {"magnetic_order": "antiferromagnetic", "kind_of_order_is_decided_in_this_method": true, "net_moment_μB_per_formula_unit": 0.0, "site_moments_μB": {"Mn": [4.0, -4.0], "S2": [0.05, -0.05], "S3": [0.05, -0.05]}, "list_of_orders": [{"order": "the ground state's order (spins opposed in all of the Mn–Mn pairs at 4.01 Å, half at 5.24 Å and none at 5.68 Å)", "energy_meV_per_magnetic_atom": -77}, {"order": "spins opposed in all of the Mn–Mn pairs at 4.01 Å, half at 5.24 Å and half at 5.68 Å", "energy_meV_per_magnetic_atom": -76}, {"order": "spins opposed in all of the Mn–Mn pairs at 4.01 Å, half at 5.24 Å and all at 5.68 Å", "energy_meV_per_magnetic_atom": -74}, {"order": "spins opposed in none of the Mn–Mn pairs at 4.01 Å, all at 5.24 Å and all at 5.68 Å", "energy_meV_per_magnetic_atom": -18.0}, {"order": "parallel spins", "energy_meV_per_magnetic_atom": 0}]}, "ground_state": {"method": "r²SCAN", "program": "dft", "energy_above_hull_meV_per_atom": 63}, "notes_on_the_results": {"notes": ["By their coarse meshes of k-points, the list's energies can be several meV off.", "Spins are opposed in all of the Mn–Mn pairs at 3.99 Å and in half at 5.24 Å. The spins form (010) layers 2.0 Å apart, two up and two down.", "This is the lowest state found from ten collinear starts. The list's distances and energies, per Mn, are from rougher runs with fewer k-points, on the structure relaxed from parallel spins. With the two compared states relaxed and with the full k-points, this state lies 83 meV per Mn below parallel spins. The list leaves out further states, from −12.9 up.", "Without a U, the gap in r²SCAN of a compound with moments on an open d shell can be several times too narrow."]}}